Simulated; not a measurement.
{"formula": "AlCr2VO6", "space_group": "R3", "property": "refractive index and optical absorption", "method": {"name": "r²SCAN+U by independent particles, moved to HSE06's gap, without excitons, local fields, phonons or spin–orbit coupling", "program": "dft", "known_error": "We have no test on magnets, and in our tests on 54 other crystals with direct gaps over 1.2 eV, it missed the refractive index measured below the gap by 3% on average."}, "notes": ["In a magnet one shift for all transitions is crude, and those within an ion's own shell, which colour many such crystals, are missing.", "The onsets share the error of HSE06's gap. In our tests on 44 magnetic insulators of 3d metals, HSE06 missed the measured gap, mostly an edge of absorption, by 0.7 eV on average, and was usually too wide.", "Coordinates of k are in the reciprocal axes of the conventional cell.", "The remaining notes are on the crystal's structure and ground state.", "In our tests on oxides, the gap in r²SCAN with a U missed measured ones by 0.5 eV on average, and was about as often too wide as too narrow.", "r²SCAN+U can choose the wrong magnetic order, or give one to a crystal that really has none."], "caution": "The crystal's structure or ground state is in some doubt; see the notes after the results.", "structure": {"cell": {"a": 4.936, "c": 13.55}, "sites": [["Al", "3a", 0, 0, 0], ["Cr", "3a", 0, 0, 0.1987], ["Cr", "3a", 0, 0, 0.6984], ["V", "3a", 0, 0, 0.4999], ["O", "9b", -0.0002, 0.7016, 0.0981], ["O", "9b", 0.0133, 0.3603, 0.2693]], "relaxed_in": "r²SCAN+U (U = 1 eV on Cr and 1 eV on V)", "starting_structure": "a calculated one from the Alexandria database"}, "values": {"refractive_index_at_long_wavelengths": 2.14, "electronic_permittivity": 4.56, "refractive_index_at_589_nm": 2.2, "birefringence_at_long_wavelengths": 0.001, "birefringence_at_589_nm": 0.002, "abbe_number": 23, "onset_of_direct_absorption_at_1_per_μm_eV": 3.14, "onset_above_band_gap_eV": 0.05, "onset_of_direct_absorption_at_10_per_μm_eV": 4.12, "direct_absorption_at_589_nm_per_μm": 0, "efficiency_of_an_ideal_solar_cell_0.5_μm_thick_by_direct_absorption_percent": 2.0}, "ground_state": {"method": "r²SCAN+U", "program": "dft", "energy_above_hull_meV_per_atom": 17, "magnetic_order": "ferrimagnetic", "kind_of_order_is_decided_in_this_method": false}, "notes_on_the_results": {"notes": ["Every transition is moved up by 1.52 eV, which makes the least direct gap 3.14 eV, as in HSE06. The band gap in HSE06 is 3.09 eV, and without phonons nothing is absorbed between the two.", "The transition across r²SCAN+U's least direct gap, at a point near k = (0.52, −0.33, 0.84), is weak: its Kane energy 2|p|²/m is 0.02 eV, as a mean over polarisations (0.03 across c and 0.02 along c). No transition at that point up to 3.0 eV higher has a mean Kane energy of 1 eV.", "Up to 10 eV, the mean ε₂, smoothed, has 5 peaks, of which the lowest in energy and the most prominent are 0.37 at 3.4 eV, 2.7 at 4.5 eV, 2.4 at 5.5 eV and 6.0 at 7.9 eV.", "Sunlight (AM1.5G) offers 1.4 mA/cm² above the band gap of 3.09 eV, of which a film 500 nm thick on a mirror, with no reflection at its front, absorbs 0.8. With only the radiative loss of a perfect absorber with that gap, a film's efficiency would be 2.0%.", "The remaining notes are on the crystal's structure and ground state.", "The magnetic order is undecided, since the lowest states are too close to rank with confidence.", "The gap depends on the order: in r²SCAN+U and on the same k-points, another state, with opposed spins and no net moment, has a gap that is 0.08 eV narrower."]}, "run_times": {"this_property": ["HSE06 single point with band energies (10 atoms, 81 k-points, bands at 6 k-points, spin-polarised): 46 s on 16 vCPUs (Intel Xeon).", "r²SCAN+U single point with independent-particle optics, 2 runs (10 atoms, 8×8×8 k-mesh, spin-polarised): 28 s (1 k-point for the optics, 29 empty bands) and 3.6 min (40 empty bands) on 16 vCPUs (AMD EPYC).", "Together these used 78 vCPU-minutes."]}}